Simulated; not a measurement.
{"formula": "NiTa2O6", "space_group": "P4_2/mnm", "property": "altermagnetism and spin splitting", "method": {"name": "r²SCAN+U (U = 2.4 eV on Ni)", "program": "dft", "known_error": "Its classing of a given order agreed with a second analysis for all 137 antiferromagnets in our tests, so it is as sure as the calculated order and structure."}, "notes": ["These values belong to the calculated collinear order, which may well not be the real one, and another order would have others.", "In the calculated order, spins are opposed in half of the Ni–Ni pairs at 4.73 Å and in half at 5.65 Å. The real crystal's pattern can be another.", "The values leave out spin–orbit coupling.", "The remaining notes are on the crystal's structure and ground state.", "In our tests on oxides of divalent Mn or Ni, the gap in r²SCAN with a U was mostly too narrow, by up to 1.8 eV.", "r²SCAN+U can choose the wrong magnetic order, or give one to a crystal that really has none."], "structure": {"cell": {"a": 4.73, "c": 9.114}, "sites": [["Ni", "2a", 0, 0, 0], ["Ta", "4e", 0, 0, 0.3314], ["O", "4f", 0.31, 0.31, 0], ["O", "8j", 0.2971, 0.2971, 0.3255]], "relaxed_in": "r²SCAN+U (U = 2.4 eV on Ni)", "starting_structure": "a measured one from the Crystallography Open Database"}, "values": {"is_altermagnet": false, "largest_spin_moment_within_a_sphere_μB": 1.71, "best_other_order_less_best_altermagnet_meV_per_magnetic_atom": -4.0}, "measured": ["Measured: ordered moment 1.6 μB (for Ni, 1.5 K, neutron powder diffraction).", "Measured: ordered moment 1.93 μB (tri-rutile, for Ni, 2 K, neutron powder diffraction)."], "ground_state": {"method": "r²SCAN+U", "program": "dft", "energy_above_hull_meV_per_atom": 0, "magnetic_order": "antiferromagnetic"}, "notes_on_the_results": {"notes": ["It isn't an altermagnet, since a translation takes one spin's atoms to the other's, which makes the two spins' bands the same at every k-point. Of the orders that were searched, the best altermagnet lies 4 meV per Ni higher."]}}